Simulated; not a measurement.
{"formula": "KGaOS", "space_group": "Pmc2_1", "property": "orbital make-up of the electronic states", "method": {"name": "r²SCAN, with Löwdin's projections of the states", "program": "our DFT code", "known_error": "In our tests on 61 crystals, our DFT code and VASP agreed within 0.05 eV on a centre and 1 point on a share nine times in ten, but another choice of orbitals often changes a share by 10 to 60% of itself, and typically moves a centre by 0.1 eV, or by 0.3 for an early metal's d and 0.7 for a metal's p."}, "notes": ["Our DFT code projects the states on free atoms' orbitals, made orthogonal by Löwdin's method, and our own script averages over energy, so counts and shares are approximate.", "A shell's centre is the mean energy of the middle 80% of its filled states, over all its element's atoms, and its marks are the means around their 10% and 90% points. Its count includes its share of the bonds, so a formally empty shell has one too.", "Energies are from the valence-band top, and states are counted down to −12 eV, or −17 for K 3p and Ga 4s. A shell may have gaps between its marks, so its centre is a mean and needn't be a level. Weight in a distant band can pull a mark far out, and the centre too.", "The shares of the highest filled and the lowest empty state are means over any states that are degenerate with them. Those within 0.3 eV can differ, since a flatter band nearby can outweigh that state.", "The remaining notes are on the crystal's structure and ground state.", "The gap in r²SCAN is typically 20 to 30% too narrow, by our tests."], "caution": "Some of these results are doubtful; see the notes after them.", "values": {"filled_shells": {"K 3p": {"electrons_per_atom": 6.0, "centre_eV": -12.37, "lower_mark_eV": -12.6, "upper_mark_eV": -12.0}, "Ga 4s": {"electrons_per_atom": 0.7, "centre_eV": -6.16, "lower_mark_eV": -12.0, "upper_mark_eV": -3.3}, "Ga 4p": {"electrons_per_atom": 1.1, "centre_eV": -3.86, "lower_mark_eV": -11.1, "upper_mark_eV": -1.5}, "O 2p": {"electrons_per_atom": 5.0, "centre_eV": -2.13, "lower_mark_eV": -5.1, "upper_mark_eV": -0.6}, "S 3p": {"electrons_per_atom": 4.8, "centre_eV": -1.35, "lower_mark_eV": -3.7, "upper_mark_eV": -0.4}}, "shares_within_0.3_eV_of_the_valence_band_top_percent": {"S 3p": 82, "O 2p": 14, "Ga 4p": 1, "the rest": 3}, "shares_within_0.3_eV_of_the_conduction_band_bottom_percent": {"Ga 4s": 19, "S 3p": 10, "O 2p": 2, "Ga 4p": 1, "the rest": 67}, "shares_of_the_highest_filled_state_percent": {"S 3p": 87, "O 2p": 11, "the rest": 2}, "shares_of_the_lowest_empty_state_percent": {"Ga 4s": 19, "S 3p": 8, "O 2p": 2, "the rest": 71}}, "structure": {"cell": {"a": 3.697, "b": 7.707, "c": 6.029}, "sites": [["K", "2a", 0, 0.214, 0], ["Ga", "2b", 0.5, 0.3824, 0.4491], ["O", "2b", 0.5, 0.438, 0.149], ["S", "2a", 0, 0.2069, 0.5011]], "relaxed_in": "r²SCAN", "starting_structure": "a calculated one from the Open Quantum Materials Database"}, "ground_state": {"method": "r²SCAN", "program": "our DFT code", "energy_above_hull_meV_per_atom": 57, "magnetic_order": "none"}, "notes_on_the_results": {"notes": ["What a shell has below the lowest energy that is counted, as in the 2s bands of N, O and F, is left out, so its count can be short. That limit may run through a band here, so the marks and centres of Ga 4p may depend on it.", "The highest energy at which K 3p holds most of the states is −12.19 eV, and the next band begins 0.25 eV above that.", "The rest of the states lies in shells that aren't named, such as most elements' outer s, or in no orbital, as between the atoms. At the conduction-band bottom it is so large that the named shells are a poor description. Most metals' empty p shells aren't projected on, so their neighbours' counts and shares take in part of that weight."]}, "run_times": {"this_property": ["Our DFT code, r²SCAN single point with density of states (8 atoms, 112 k-points, 1,080-point k-mesh for the density of states): 24 s on 16 vCPUs (Intel Xeon)."]}}